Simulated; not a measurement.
{"formula": "MnSe2", "space_group": "Pa-3", "property": "relaxed structure and formation energy", "method": {"name": "r²SCAN", "program": "dft", "known_error": "On compounds other than oxides and halides in our tests, it missed measured formation enthalpies by 0.06 eV per atom and volumes by 1.6% on average. Its competing phases and elements may have used any of our builds. Put on one zero, their energies agreed within 0.13 meV per atom in nine of ten, but about one magnetic run in fifty ended in another state."}, "notes": ["The hull is built from a list of measured and predicted phases of these elements, in the same method. Most of those were relaxed by a learned potential and then loosely by DFT, which in a few left the potential's cell as it was.", "In our tests the cohesive energies of 22 transition metals missed by 0.4 eV per atom on average, and a compound carries its elements' errors in proportion.", "A real form can lie above another if it is made at high pressure or temperature. DFT can also misrank two forms, as r²SCAN puts rutile above anatase, and hcp Co above bcc.", "Its gap is called direct or indirect in the zone of the magnetic cell, which is twice as large as the crystal's primitive cell and folds its bands.", "r²SCAN can choose the wrong magnetic order, or give one to a crystal that really has none."], "caution": "Some of these results are doubtful; see the notes after them.", "values": {"formation_energy_eV_per_atom": -0.628, "energy_above_hull_meV_per_atom": 47, "cohesive_energy_eV_per_atom": 3.39, "band_gap_eV": 0.77, "gap_is_direct": false, "least_direct_gap_eV": 1.02, "density_g_per_cm3": 5.38, "volume_Å3_per_atom": 21.91, "magnetic_order": "antiferromagnetic", "kind_of_order_is_decided_in_this_method": true, "net_moment_μB_per_formula_unit": 0.0, "dimensions_of_bonding": 3, "is_polar": false, "nearest_neighbours_Å": {"Se–Se": 2.39, "Mn–Se": 2.7}, "neighbours": {"Mn": "6 Se at 2.70 Å [MnSe₆ octahedron, angles 86 to 94°]", "Se": "1 Se at 2.39 Å and 3 Mn at 2.70 Å"}, "lowest_mixture_of_other_formulas": [{"formula": "Mn2Se3", "space_group": "C2/m", "share_of_atoms": 0.833, "formation_energy_eV_per_atom": -0.775, "structure_is_from": "Alexandria"}, {"formula": "Se", "share_of_atoms": 0.167}], "energy_above_that_mixture_meV_per_atom": 18}, "measured": ["Measured at an unlisted temperature: a = 6.417 Å (Elliott, Journal of the American Chemical Society, 1937; COD 1010097). Cells that old were often given in kX units, and so may be 0.2% too short. The relaxed volume is 0.5% smaller. In the measured cell, the relaxed fractional coordinates put every atom within 0.01 Å of its measured place.", "The measured magnetic order is antiferromagnetic, down to 4.2 K, by magnetic susceptibility (Itoh and Miyahara, Journal of the Physical Society of Japan, 1977).", "The measured Néel temperature is 47.4 K, by magnetic susceptibility (Itoh and Miyahara, Journal of the Physical Society of Japan, 1977).", "The measured bulk modulus is 56.1 GPa, with its pressure derivative fixed at 4, by x-ray diffraction under pressure (Wang et al., Physics and Chemistry of Minerals, 2020).", "A real order can be non-collinear, or repeat over a longer distance than any of the few arrangements that are calculated.", "Measured: formation enthalpy -40 kcal/mol, or -0.578 eV/atom.", "Measured: formation enthalpy -180.5 kJ/mol (298 K).", "Measured: formation enthalpy -180.5 kJ/mol (single crystal, 298.15 K, recalculated from 630-760 K with estimated heat capacity, emf).", "Measured on MnSe2 (P-3m1): saturation moment per atom 1.3 μB (monolayer, film, approximate, MBE-grown on GaSe-seeded GaAs).", "Measured: volume 22.02 Å³/atom (diffraction)."], "structure": {"cell": {"a": 6.407}, "sites": [["Mn", "4a", 0, 0, 0], ["Se", "8c", 0.3924, 0.3924, 0.3924]], "relaxed_in": "r²SCAN", "before_relaxation": {"source": "a measured one from the Crystallography Open Database", "space_group": "Pa-3", "cell": {"a": 6.417}, "sites": [["Mn", "4a", 0, 0, 0], ["Se", "8c", 0.393, 0.393, 0.393]]}}, "notes_on_the_results": {"notes": ["DFT reaches this structure both by itself and after a learned potential has taken the relaxation's first steps. No distortion of lower symmetry was looked for, except any that an order of spins or orbitals brings, so the crystal may be unstable against one.", "Through its 6 Se, Mn shares corners with 12 Mn (Mn–Se–Mn 114°).", "The formation energy is relative to antiferromagnetic δ-Mn (lower in r²SCAN than its usual form) and trigonal Se.", "The crystal lies 47 meV per atom above another structure of this formula, one from our own calculations in space group P-3m1. That structure has a formation energy of −0.675 eV per atom and 22.6 Å³ per atom, and is listed with 6 atoms in its primitive cell. On its own mesh of k-points, that structure's gap is zero in r²SCAN (a full calculation may find another magnetic order, and a gap that differs by about 1 eV).", "In rougher runs, whose k-points may differ, another magnetic order lies only 2.6 meV per Mn above the one that is given, and has a gap in r²SCAN that is about 0.4 eV narrower.", "In its magnetic order, a distortion shifts atoms by up to 0.01 Å, which is averaged out in the structure that is given. Before that averaging, Mn has 6 Se (2 at 2.68, 2 at 2.70 and 2 at 2.71 Å).", "Without a U, the gap in r²SCAN of a compound with moments on an open d shell can be several times too narrow."]}, "run_times": {"relaxation_and_ground_state": ["r²SCAN single point, 13 runs (12 atoms, spin-polarised): from 9 s (128 k-points) to 19 s (250 k-points, light settings) on 4 vCPUs (AMD EPYC), summing to 3.0 min.", "r²SCAN single point, 23 runs (spin-polarised): from 7 s (12 atoms, 5×5×5 k-mesh, light settings) to 33 s (24 atoms, 128 k-points, light settings) on 16 vCPUs (AMD EPYC), summing to 6.7 min.", "r²SCAN relaxation, 8 runs (spin-polarised): from 6 s (12 atoms, 5×5×5 k-mesh, 4 steps) to 49 s (24 atoms, 48 k-points, 5 steps) on 16 vCPUs (AMD EPYC), summing to 3.1 min.", "r²SCAN relaxation (12 atoms, 54 k-points, spin-polarised, 4 steps): 16 s on 4 vCPUs (AMD EPYC).", "r²SCAN single point, 2 runs (12 atoms, spin-polarised): 12 s (32 k-points) and 20 s (128 k-points) on 4 vCPUs (AMD EPYC).", "r²SCAN relaxation (12 atoms, 128 k-points, spin-polarised, 5 steps): 11 s on 16 vCPUs (AMD EPYC).", "r²SCAN single point with band energies, 2 runs (24 atoms, 64 k-points, spin-polarised): 46 s (bands at 45 k-points) and 61 s (bands at 70 k-points) on 16 vCPUs (AMD EPYC).", "Together these used 3.4 vCPU-hours."]}}